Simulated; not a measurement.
{"formula": "Sr3Ca4Bi4", "space_group": "Immm", "property": "electric field gradients and quadrupole couplings", "method": {"name": "r²SCAN+rVV10", "program": "dft", "known_error": "In our tests on 74 crystals, none a known magnet or with a U, 83 quadrupole couplings lay typically 10% from the measured ones, but small ones can be far off, and in four salts with nearly degenerate d orbitals Fe's Mössbauer splittings were mostly 1.6 to 3 times too large."}, "notes": ["The gradients are for atoms at rest. Vzz is the tensor's principal value of largest size. A coupling is the size of eQVzz/h, for the isotope's tabulated quadrupole moment Q (Stone, IAEA, INDC(NDS)-0833, 2021, and for Bi arXiv:2503.19488). A site's number counts its element's sites in the structure's order. The gradients are calculated with harder PAW data than usual, which can change the gradients at elements other than Bi by about a tenth.", "Spin–orbit coupling is left out, which can move the gradients at and beside Bi. In our tests it moved some heavy elements' by next to nothing, and Bi's in Bi₂Se₃ by over half.", "The gradients are those of the magnetic state, whose order, uneven filling of the orbitals or slight distortion can give a site a gradient or an asymmetry that the structure's symmetry forbids. Where it makes a site's atoms differ, the largest is given. An NQR line leaves out the hyperfine field of that order, which would split it."], "caution": "Some of these results are doubtful; see the notes after them.", "structure": {"cell": {"a": 4.698, "b": 9.695, "c": 17.208}, "sites": [["Sr", "2a", 0, 0, 0], ["Sr", "4j", 0.5, 0, 0.3955], ["Ca", "8l", 0, 0.3023, 0.3254], ["Bi", "4h", 0, 0.2218, 0.5], ["Bi", "4i", 0, 0, 0.2354]], "relaxed_in": "r²SCAN+rVV10", "starting_structure": "a calculated one from the Alexandria database"}, "values": {"sites": {"Sr1": {"Vzz_1e21_V_per_m2": 6.49, "asymmetry": 0.05, "isotope": "87Sr", "quadrupole_coupling_size_MHz": 47.9, "highest_NQR_line_MHz": 7.98}, "Sr2": {"Vzz_1e21_V_per_m2": 2.69, "asymmetry": 0.13, "isotope": "87Sr", "quadrupole_coupling_size_MHz": 19.8, "highest_NQR_line_MHz": 3.3}, "Ca": {"Vzz_1e21_V_per_m2": -1.62, "asymmetry": 0.31, "isotope": "43Ca", "quadrupole_coupling_size_MHz": 1.6, "highest_NQR_line_MHz": 0.34}, "Bi1": {"Vzz_1e21_V_per_m2": -13.7, "asymmetry": 0.61, "Vzz_axis": "along c", "isotope": "209Bi", "quadrupole_coupling_size_MHz": 140, "highest_NQR_line_MHz": 22.5}, "Bi2": {"Vzz_1e21_V_per_m2": -17.8, "asymmetry": 0.55, "Vzz_axis": "along a", "isotope": "209Bi", "quadrupole_coupling_size_MHz": 182, "highest_NQR_line_MHz": 29.6}}}, "ground_state": {"method": "r²SCAN+rVV10", "program": "dft", "energy_above_hull_meV_per_atom": 102, "magnetic_order": "ferromagnetic", "kind_of_order_is_decided_in_this_method": false}, "notes_on_the_results": {"notes": ["By Löwdin's projections, Bi1's p orbital along the axis of Vzz holds 1.38 electrons, and the two across it 1.35 each on average; Bi2's p orbital along the axis of Vzz holds 1.40 electrons, and the two across it 1.37 each on average. These counts move charge from anions to cations, so they compare only between sites with like neighbours, and to about 0.03 electron. In our tests an imbalance of under 0.2 electron followed the gradient poorly.", "At Sr1, Sr2 and Ca, a coarser mesh of k-points may change the gradient by up to a quarter, or by 0.04 × 10²¹ V/m² where it is small.", "The remaining notes are on the crystal's structure and ground state.", "DFT often gives a metal weak moments that the real one lacks, so this one's may not be real."]}, "run_times": {"this_property": ["r²SCAN+rVV10 single point with electric field gradients, 2 runs (11 atoms, spin-polarised, 800 eV cutoff): 2.3 min (225 k-points) and 3.0 min (540 k-points) on 16 vCPUs (Intel Xeon).", "r²SCAN+rVV10 single point (11 atoms, 225 k-points, spin-polarised): 46 s on 16 vCPUs (AMD EPYC).", "Together these used 96 vCPU-minutes."]}}